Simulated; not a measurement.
{"material": "amorphous HfO₂", "defect": "interstitial Pt", "method": "These results are calculated by density functional theory, in the hybrid HSE06 unless a key names another functional. The film is modelled by 6 periodic cells, with no surface, which were chosen from 12 for a low energy and a wide gap. First the learned potential PET-MAD-S 1.6 quenched them from the melt at about 70 K/ps, with springs to keep hot anions from pairing. r²SCAN then aged each by keeping whichever of over 100 local disturbances lowered it, and r²SCAN+rVV10 relaxed it to zero stress. Plain r²SCAN then relaxed its atoms once more. Each site is a random hollow of a cell. The film only relaxes about the defect, and isn't melted or annealed with it, so an impurity that was there during growth may be bonded otherwise. The search can move the defect by a bond or more, and to another place at each charge. Our plane-wave PAW DFT code relaxed each charge at fixed volume and spin, first in r²SCAN (500 eV) from distorted starts and from the neighbouring charges' structures, and then in HSE06 (450 eV) from the best of those, at Γ. Spin–orbit coupling and zero-point motion are left out. Charged cells have Kumagai and Oba's correction, and vertical levels that of Gake et al., both in our own code, with the film's dielectric constants from perturbation theory in r²SCAN, at Γ in one to three of its cells.", "known_error": "In our tests, mostly on vacancies, H and main-group guests in oxides and nitrides, a site's thermodynamic level in HSE06 moved by 0.05 eV in VASP at the same structures (root mean square), by 0.2 in a cell four times as large, and by 0.2 with 60% more starts, which moved a mean of six sites by 0.1. Most hardly moved, and a few by 1 eV or more. Those starts moved HSE06's vertical levels by 0.4 eV, and formation energies in both HSE06 and r²SCAN by 0.2, apart from two sites in Si₃N₄. Where we compared them, HSE06's gaps of such cells lay from about 1.5 eV under measured ones (SiO₂ and AlN) to about 1 over (Nb₂O₅), so whether a level near an edge is in a real film's gap isn't settled.", "check_against_measurements": "In HSE06, eleven vertical levels in amorphous oxides were 0.9 eV from measured absorption, photoemission and detrapping energies (root mean square), which misses our bar of 0.6, though an absorption also has the attraction that these leave out. The error in a change was 1.2 eV, against 2.1 for predicting none. HSE06's thermodynamic levels in two silicate glasses failed against redox potentials in melts: under 80% of pairs were in order, and changes were worse than predicting none. A melt compensates each charge and these cells don't, and the errors follow the defect's charge, by about 1 eV for each unit.", "definitions": "A level is the Fermi level at which two relaxed charges are equal in energy, whatever barrier lies between them. A vertical level keeps the atoms of its first charge, and has no attraction between electron and hole. Each method's edges are its own highest filled and lowest empty levels of the same cell with nothing added. They can be tail states, and they and the film's own traps can lie on the miscoordinated atoms that a fast quench leaves. U is the level at which a charge gains an electron less that at which it loses one. It is given only at sites where every carrier is on or beside the defect, and the spin on the Pt changes in both steps with no bond between anions made or broken, so its mean needn't be the difference of the mean levels. A carrier counts as spread if under about half of it lies in a sphere of 15 atoms' volume. So small a cell can't hold a shallow, hydrogen-like state. A state with no unpaired electron is spin-restricted. Each method has its own state of each charge, which is the lowest that it found, except that one with a spread carrier has to be 0.7 eV lower to count, and one with a carrier trapped elsewhere 0.5 eV. Charges that weren't tried can be lower, as the film itself can trap further carriers. A bond is any contact within 0.45 Å of the covalent radii's sum that no third atom bridges at over 80°. Formation energies have the Fermi level at the method's own valence edge, and exchange atoms with fcc Pt. They leave out what the glass itself gained, where undoing the defect shows a gain. If the Pt held all the change, its formal valence would be the charge. An atom's spin or share is that in its Voronoi cell.", "charges_tried": ["+4", "+3", "+2", "+1", "0", "−1"], "site": "2 of 6", "place_angstrom": [8.3, 1.54, 4.21], "the_host_cells_atoms_by_number_of_bonds_in_r2scan": {"Hf": {"6": 9, "7": 20, "8": 6, "9": 1}, "O": {"2": 1, "3": 37, "4": 32, "5": 2}}, "structure_before_relaxing_made_from_the_r2scan_host": {"lattice_angstrom": [[10.716, 0.198, -0.135], [0.195, 10.856, 0.181], [-0.131, 0.181, 10.721]], "positions_angstrom": {"Hf1": [1.67, 3.96, 5.41], "Hf2": [6.84, 9.04, 3.73], "Hf3": [1.4, 0.49, 5.13], "Hf4": [10.37, 1.7, 2.47], "Hf5": [6.75, 5.89, 2.44], "Hf6": [5.94, 1.47, 8.75], "Hf7": [9.3, 11.17, 10.78], "Hf8": [10.06, 5.91, 7.61], "Hf9": [9.34, 3.9, 4.69], "Hf10": [2.89, 4.46, 9.14], "Hf11": [5.9, 4.32, 7.35], "Hf12": [5.94, 4.17, 10.67], "Hf13": [2.96, 1.64, 7.52], "Hf14": [10.06, 9.2, 4.92], "Hf15": [5.26, 6.97, 9.06], "Hf16": [3.14, 9.58, 9.57], "Hf17": [7.66, 6.71, 5.67], "Hf18": [6.6, 9.41, 0.5], "Hf19": [2.44, 4.19, 1.81], "Hf20": [4.82, 9.37, 6.46], "Hf21": [9.97, 4.2, 0.06], "Hf22": [1.61, 8.99, 2.24], "Hf23": [10.19, 6.52, 2.88], "Hf24": [7.77, 9.19, 8.01], "Hf25": [6.88, 1.93, 2.2], "Hf26": [0.23, 10.12, 8.13], "Hf27": [4.4, 6.13, 4.87], "Hf28": [4.11, 7.13, 1.28], "Hf29": [2.0, 7.46, 6.84], "Hf30": [1.72, 1.21, 0.14], "Hf31": [8.98, 7.84, 10.76], "Hf32": [9.47, 2.66, 7.6], "Hf33": [4.57, 2.64, 4.63], "Hf34": [1.31, 6.86, 10.36], "Hf35": [4.22, 10.75, 2.73], "Hf36": [7.54, 0.67, 5.51], "O37": [5.91, 6.32, 6.53], "O38": [1.08, 9.46, 6.24], "O39": [8.3, 10.36, 4.19], "O40": [10.89, 7.74, 1.1], "O41": [1.42, 5.94, 8.25], "O42": [3.9, 3.96, 0.49], "O43": [8.36, 4.91, 6.44], "O44": [4.77, 8.72, 10.52], "O45": [1.63, 2.27, 1.87], "O46": [2.92, 12.92, 5.52], "O47": [9.86, 4.17, 8.78], "O48": [5.77, 6.01, 0.48], "O49": [3.08, 4.05, 3.8], "O50": [10.38, 2.18, 0.23], "O51": [2.34, 2.45, 9.4], "O52": [8.77, 2.79, 3.06], "O53": [10.02, 6.48, 9.68], "O54": [5.26, 10.09, 4.49], "O55": [4.22, 5.5, 7.98], "O56": [8.57, 6.46, 1.55], "O57": [6.48, 1.84, 4.32], "O58": [3.57, 8.38, 7.98], "O59": [6.67, 10.97, 7.29], "O60": [7.33, 10.84, 9.79], "O61": [0.13, 5.08, 4.43], "O62": [7.0, 8.8, 5.87], "O63": [0.42, 2.4, 4.34], "O64": [8.83, 2.14, 5.75], "O65": [1.35, 4.74, 10.56], "O66": [10.68, 10.97, 4.02], "O67": [6.36, 8.0, 1.96], "O68": [7.37, 2.75, 7.96], "O69": [8.59, 9.35, 1.06], "O70": [3.64, 8.67, 2.54], "O71": [2.53, 3.62, 7.25], "O72": [4.54, 1.8, 2.78], "O73": [8.55, 0.98, 1.52], "O74": [10.65, 4.05, 6.44], "O75": [2.51, 5.83, 5.66], "O76": [3.22, 0.0, 0.67], "O77": [6.55, 5.36, 8.98], "O78": [4.63, 5.95, 2.85], "O79": [8.79, 7.82, 4.11], "O80": [1.26, 8.44, 8.75], "O81": [4.18, 0.38, 8.78], "O82": [0.54, 10.55, 1.32], "O83": [3.32, 10.74, 6.54], "O84": [2.19, -0.24, 3.37], "O85": [8.21, 5.38, 3.88], "O86": [5.37, 4.34, 5.25], "O87": [2.31, 6.24, 1.68], "O88": [6.34, 3.89, 2.11], "O89": [6.27, 7.04, 4.18], "O90": [4.9, 2.24, 6.76], "O91": [5.87, 8.63, 8.04], "O92": [10.81, 4.87, 1.8], "O93": [6.27, 1.91, 0.17], "O94": [0.72, 1.14, 7.0], "O95": [8.09, 4.01, 0.23], "O96": [6.27, 10.57, 2.16], "O97": [10.72, 7.36, 6.23], "O98": [2.37, 8.43, 0.4], "O99": [3.75, 7.97, 5.53], "O100": [9.25, 10.14, 6.7], "O101": [8.51, 7.34, 7.49], "O102": [0.61, 8.02, 3.7], "O103": [9.55, 9.42, 9.36], "O104": [4.92, 3.32, 8.99], "O105": [7.22, 8.08, 9.89], "O106": [3.35, 6.57, 10.04], "O107": [1.63, 10.9, 9.43], "O108": [9.58, 1.03, 8.72], "Pt109": [8.3, 1.54, 4.21]}}, "gap_in_hse06_ev": 5.43, "gap_in_r2scan_ev": 4.33, "levels": [{"charges": "+4/+3", "above_valence_edge_in_hse06_ev": 0.92, "below_conduction_edge_in_hse06_ev": 4.51, "above_valence_edge_in_r2scan_ev": 0.34}, {"charges": "+3/+2", "above_valence_edge_in_hse06_ev": 1.02, "below_conduction_edge_in_hse06_ev": 4.41, "above_valence_edge_in_r2scan_ev": 0.39}, {"charges": "+2/+1", "above_valence_edge_in_hse06_ev": 3.04, "below_conduction_edge_in_hse06_ev": 2.39, "above_valence_edge_in_r2scan_ev": 2.21}, {"charges": "+1/0", "above_valence_edge_in_hse06_ev": 2.06, "below_conduction_edge_in_hse06_ev": 3.38, "above_valence_edge_in_r2scan_ev": 1.26}, {"charges": "0/−1", "above_valence_edge_in_hse06_ev": 4.71, "below_conduction_edge_in_hse06_ev": 0.72, "above_valence_edge_in_r2scan_ev": 3.84}, {"charges": "+2/0", "above_valence_edge_in_hse06_ev": 2.55, "below_conduction_edge_in_hse06_ev": 2.88, "above_valence_edge_in_r2scan_ev": 1.74}], "vertical_levels": [{"from_charge": "+4", "to_charge": "+3", "above_valence_edge_in_hse06_ev": 3.11, "below_conduction_edge_in_hse06_ev": 2.32}, {"from_charge": "+3", "to_charge": "+4", "above_valence_edge_in_hse06_ev": -0.56, "below_conduction_edge_in_hse06_ev": 5.99, "notes_on_hse06": ["Here it lies within the valence band."]}, {"from_charge": "+3", "to_charge": "+2", "above_valence_edge_in_hse06_ev": 2.29, "below_conduction_edge_in_hse06_ev": 3.15}, {"from_charge": "+2", "to_charge": "+3", "above_valence_edge_in_hse06_ev": -0.11, "below_conduction_edge_in_hse06_ev": 5.54, "notes_on_hse06": ["Here it lies within the valence band."]}, {"from_charge": "+2", "to_charge": "+1", "above_valence_edge_in_hse06_ev": 4.63, "below_conduction_edge_in_hse06_ev": 0.8}, {"from_charge": "+1", "to_charge": "+2", "above_valence_edge_in_hse06_ev": 1.05, "below_conduction_edge_in_hse06_ev": 4.38}, {"from_charge": "+1", "to_charge": "0", "above_valence_edge_in_hse06_ev": 3.83, "below_conduction_edge_in_hse06_ev": 1.61}, {"from_charge": "0", "to_charge": "+1", "above_valence_edge_in_hse06_ev": 0.61, "below_conduction_edge_in_hse06_ev": 4.82}, {"from_charge": "0", "to_charge": "−1", "above_valence_edge_in_hse06_ev": 5.6, "below_conduction_edge_in_hse06_ev": -0.17, "notes_on_hse06": ["Here it lies within the conduction band."]}, {"from_charge": "−1", "to_charge": "0", "above_valence_edge_in_hse06_ev": 1.69, "below_conduction_edge_in_hse06_ev": 3.74}], "u_by_charge_in_hse06_ev": {"+3": 0.1, "+2": 2.02, "+1": -0.99, "0": 2.66}, "states_in_hse06": [{"charge": "+4", "unpaired_electrons": 0, "carriers": "on or beside the defect", "lowest_of_the_charges_tried_at_fermi_levels": "below 0.92 eV", "formation_energy_in_r2scan_ev": -0.7, "correction_included_in_hse06_ev": 2.64, "bonds_of_the_added_Pt": "O at 1.96, O at 1.97, O at 1.97, O at 2.00, O at 2.02, O at 2.15 Å", "other_minima": [{"uncorrected_energy_over_this_in_hse06_ev": 0.51, "unpaired_electrons": 0}, {"uncorrected_energy_over_this_in_hse06_ev": 1.0, "unpaired_electrons": 0}, {"uncorrected_energy_over_this_in_hse06_ev": 1.32, "unpaired_electrons": 2, "carriers": "some trapped elsewhere in the film"}], "unpaired_electrons_tried_in_either_method": [0, 2, 4], "starts": {"HSE06": 4, "r²SCAN": 29}, "largest_force_ev_per_angstrom": 0.035, "relaxed_positions_of_atoms_that_moved_over_0.15_angstrom": {"Hf2": [6.57, 8.99, 3.73], "Hf4": [10.36, 2.42, 2.3], "Hf7": [9.35, 11.32, 10.63], "Hf14": [10.04, 8.89, 5.31], "Hf19": [2.66, 4.24, 1.85], "Hf21": [9.78, 4.57, 0.03], "Hf22": [1.73, 8.83, 2.24], "Hf23": [9.98, 6.47, 2.95], "Hf29": [2.14, 7.42, 6.93], "Hf32": [9.26, 2.83, 7.67], "Hf36": [7.7, 0.62, 5.45], "O39": [8.25, 10.15, 4.04], "O40": [10.9, 7.55, 1.16], "O45": [1.78, 2.36, 1.88], "O49": [3.18, 4.11, 3.9], "O50": [10.45, 2.06, 0.18], "O52": [8.58, 2.78, 3.19], "O54": [5.09, 10.1, 4.47], "O56": [8.65, 6.22, 1.29], "O59": [6.85, 11.07, 7.28], "O65": [1.31, 4.8, 10.73], "O66": [10.47, 10.93, 4.36], "O67": [6.52, 7.96, 1.91], "O68": [7.27, 2.87, 8.04], "O69": [8.7, 9.45, 1.14], "O73": [8.69, 0.92, 1.69], "O79": [8.8, 7.65, 4.25], "O82": [0.4, 10.26, 1.41], "O84": [2.07, -0.36, 3.31], "O92": [10.47, 4.38, 1.94], "O94": [0.88, 1.05, 7.0], "O95": [8.12, 3.7, 0.17], "O97": [10.89, 7.27, 6.2], "O101": [8.61, 7.5, 7.31], "O102": [0.17, 8.36, 3.55], "O103": [9.61, 9.53, 9.42], "O107": [1.5, 10.89, 9.61], "O108": [9.53, 1.11, 8.59], "Pt109": [9.51, -0.66, 2.52]}}, {"charge": "+3", "unpaired_electrons": 1, "carriers": "on or beside the defect", "lowest_of_the_charges_tried_at_fermi_levels": "above 0.92 eV and below 1.02 eV", "formation_energy_in_r2scan_ev": -0.36, "correction_included_in_hse06_ev": 1.7, "bonds_of_the_added_Pt": "O at 1.95, O at 1.96, O at 2.02, O at 2.03, O at 2.16 Å", "atoms_with_most_spin": [{"atom": "Pt109", "spin": 0.54}, {"atom": "O73", "spin": 0.28, "from_the_added_atom_angstrom": 2.2, "bonds": "Hf at 2.06, Hf at 2.13, Pt at 2.16, Hf at 2.34 Å"}], "other_minima": [{"uncorrected_energy_over_this_in_hse06_ev": 0.94, "unpaired_electrons": 1, "carriers": "some trapped elsewhere in the film"}, {"uncorrected_energy_over_this_in_hse06_ev": 1.03, "unpaired_electrons": 1}], "unpaired_electrons_tried_in_either_method": [1, 3], "starts": {"HSE06": 6, "r²SCAN": 27}, "largest_force_ev_per_angstrom": 0.043, "relaxed_positions_of_atoms_that_moved_over_0.15_angstrom": {"Hf2": [6.57, 9.02, 3.72], "Hf4": [10.32, 2.39, 2.26], "Hf7": [9.37, 11.33, 10.61], "Hf14": [10.22, 8.83, 5.23], "Hf19": [2.65, 4.21, 1.86], "Hf21": [9.79, 4.57, 0.03], "Hf22": [1.65, 8.83, 2.34], "Hf29": [2.2, 7.38, 7.0], "Hf31": [9.03, 7.98, 10.81], "Hf32": [9.22, 2.83, 7.67], "O38": [1.21, 9.36, 6.35], "O39": [8.13, 10.31, 3.98], "O40": [10.86, 7.62, 1.22], "O50": [10.46, 2.1, 0.13], "O52": [8.56, 2.75, 3.21], "O54": [5.09, 10.11, 4.47], "O56": [8.67, 6.24, 1.33], "O65": [1.29, 4.78, 10.74], "O66": [10.53, 10.76, 4.38], "O67": [6.53, 7.99, 1.9], "O68": [7.23, 2.88, 8.02], "O69": [8.65, 9.53, 1.11], "O73": [8.54, 1.13, 1.43], "O82": [0.37, 10.3, 1.46], "O84": [2.06, -0.33, 3.33], "O92": [10.47, 4.37, 1.95], "O94": [0.9, 1.02, 7.03], "O95": [8.09, 3.76, 0.13], "O97": [10.92, 7.26, 6.31], "O101": [8.58, 7.43, 7.35], "O102": [0.65, 7.86, 3.8], "O107": [1.41, 10.87, 9.67], "O108": [9.49, 1.09, 8.54], "Pt109": [9.41, -0.52, 2.52]}}, {"charge": "+2", "unpaired_electrons": 0, "carriers": "on or beside the defect", "lowest_of_the_charges_tried_at_fermi_levels": "above 1.02 eV and below 2.55 eV", "formation_energy_in_r2scan_ev": 0.03, "correction_included_in_hse06_ev": 0.95, "bonds_of_the_added_Pt": "O at 1.96, O at 1.97, O at 2.04, O at 2.04, Hf at 3.01 Å", "other_minima": [{"uncorrected_energy_over_this_in_hse06_ev": 0.1, "unpaired_electrons": 0}, {"uncorrected_energy_over_this_in_hse06_ev": 0.54, "unpaired_electrons": 0}], "unpaired_electrons_tried_in_either_method": [0, 2], "starts": {"HSE06": 4, "r²SCAN": 21}, "largest_force_ev_per_angstrom": 0.04, "relaxed_positions_of_atoms_that_moved_over_0.15_angstrom": {"Hf2": [6.63, 9.01, 3.72], "Hf4": [10.3, 2.34, 2.25], "Hf7": [9.36, 11.38, 10.64], "Hf11": [5.74, 4.36, 7.34], "Hf14": [10.27, 8.88, 5.14], "Hf19": [2.65, 4.19, 1.86], "Hf21": [9.82, 4.55, 0.03], "Hf22": [1.63, 8.84, 2.35], "Hf29": [2.19, 7.39, 6.98], "Hf31": [9.05, 8.0, 10.82], "Hf32": [9.22, 2.84, 7.68], "Hf36": [7.7, 0.59, 5.46], "O38": [1.24, 9.37, 6.35], "O39": [8.22, 10.23, 4.02], "O40": [10.88, 7.63, 1.23], "O50": [10.49, 2.16, 0.11], "O52": [8.57, 2.68, 3.24], "O55": [4.12, 5.62, 7.98], "O56": [8.69, 6.27, 1.36], "O57": [6.45, 1.67, 4.35], "O59": [6.81, 11.02, 7.26], "O65": [1.3, 4.78, 10.73], "O66": [10.57, 10.82, 4.41], "O67": [6.56, 8.0, 1.9], "O68": [7.23, 2.89, 8.03], "O69": [8.68, 9.56, 1.12], "O73": [8.45, 1.32, 1.23], "O79": [8.91, 7.68, 4.2], "O82": [0.42, 10.37, 1.44], "O92": [10.44, 4.34, 1.97], "O93": [6.11, 1.91, 0.11], "O94": [0.93, 1.01, 7.04], "O95": [8.07, 3.87, 0.06], "O97": [10.9, 7.29, 6.32], "O102": [0.75, 7.79, 3.83], "O107": [1.44, 10.87, 9.65], "O108": [9.5, 1.1, 8.54], "Pt109": [9.49, -0.55, 2.55]}}, {"charge": "+1", "unpaired_electrons": 1, "carriers": "on or beside the defect", "formation_energy_in_r2scan_ev": 2.24, "correction_included_in_hse06_ev": 0.42, "bonds_of_the_added_Pt": "O at 1.96, O at 2.02, O at 2.14, Hf at 2.60 Å", "atoms_with_most_spin": [{"atom": "Pt109", "spin": 0.59}, {"atom": "O82", "spin": 0.15, "from_the_added_atom_angstrom": 2.6, "bonds": "Hf at 2.09, Hf at 2.12, Hf at 2.24 Å"}, {"atom": "O39", "spin": 0.12, "from_the_added_atom_angstrom": 2.1, "bonds": "Hf at 1.98, Hf at 2.02, Pt at 2.14, Hf at 2.75 Å"}], "other_minima": [{"uncorrected_energy_over_this_in_hse06_ev": 0.1, "unpaired_electrons": 1}, {"uncorrected_energy_over_this_in_hse06_ev": 0.16, "unpaired_electrons": 1}], "unpaired_electrons_tried_in_either_method": [1, 3], "starts": {"HSE06": 5, "r²SCAN": 18}, "largest_force_ev_per_angstrom": 0.006, "relaxed_positions_of_atoms_that_moved_over_0.15_angstrom": {"Hf2": [6.66, 9.06, 3.7], "Hf4": [10.55, 2.6, 2.37], "Hf14": [10.17, 8.87, 5.18], "Hf19": [2.75, 4.26, 1.83], "Hf21": [9.95, 4.34, -0.07], "Hf25": [6.73, 2.0, 2.21], "Hf29": [2.15, 7.39, 6.98], "O38": [1.2, 9.33, 6.41], "O39": [8.15, 10.37, 4.09], "O42": [4.02, 4.01, 0.4], "O45": [1.87, 2.38, 1.81], "O52": [8.66, 2.91, 3.06], "O66": [10.67, 10.66, 4.46], "O73": [8.25, 1.01, 1.27], "O82": [0.59, 10.4, 1.01], "O84": [2.04, -0.2, 3.28], "O92": [10.63, 4.6, 1.88], "O97": [10.86, 7.27, 6.29], "O101": [8.56, 7.4, 7.35], "O107": [1.76, 11.01, 9.26], "Pt109": [9.52, 0.22, 2.63]}}, {"charge": "0", "unpaired_electrons": 0, "carriers": "on or beside the defect", "lowest_of_the_charges_tried_at_fermi_levels": "above 2.55 eV and below 4.71 eV", "formation_energy_in_r2scan_ev": 3.5, "bonds_of_the_added_Pt": "O at 2.00, O at 2.01, Hf at 2.61, Hf at 2.67 Å", "other_minima": [{"uncorrected_energy_over_this_in_hse06_ev": 0.24, "unpaired_electrons": 0}], "unpaired_electrons_tried_in_either_method": [0, 2], "starts": {"HSE06": 3, "r²SCAN": 20}, "largest_force_ev_per_angstrom": 0.014, "relaxed_positions_of_atoms_that_moved_over_0.15_angstrom": {"Hf4": [10.31, 2.45, 2.28], "Hf7": [9.1, 11.43, 10.68], "Hf13": [2.79, 1.58, 7.62], "Hf14": [10.11, 9.05, 5.05], "Hf21": [9.85, 4.54, 0.03], "Hf22": [1.9, 8.59, 2.52], "Hf31": [9.04, 8.04, 10.79], "Hf32": [9.3, 2.81, 7.65], "O38": [1.15, 9.41, 6.37], "O45": [1.78, 2.33, 1.83], "O47": [9.81, 4.31, 8.81], "O50": [10.42, 2.43, 0.16], "O52": [8.58, 2.88, 3.23], "O53": [10.03, 6.63, 9.67], "O56": [8.69, 6.3, 1.36], "O65": [1.33, 4.87, 10.72], "O66": [10.72, 10.77, 4.23], "O67": [6.56, 7.97, 1.88], "O69": [8.56, 9.53, 0.99], "O70": [3.96, 8.6, 2.55], "O73": [8.57, 1.27, 1.49], "O80": [1.28, 8.51, 8.92], "O82": [0.4, 10.44, 0.39], "O84": [2.37, -0.56, 3.55], "O87": [2.36, 6.31, 1.87], "O92": [10.62, 4.52, 1.97], "O102": [0.69, 7.78, 3.89], "O107": [1.84, 11.05, 9.16], "Pt109": [10.61, -0.2, 2.05]}}, {"charge": "−1", "unpaired_electrons": 1, "carriers": "on or beside the defect", "lowest_of_the_charges_tried_at_fermi_levels": "above 4.71 eV", "formation_energy_in_r2scan_ev": 7.34, "correction_included_in_hse06_ev": -0.26, "bonds_of_the_added_Pt": "O at 2.15, O at 2.23, Hf at 2.62, Hf at 2.63, Hf at 2.64 Å", "atoms_with_most_spin": [{"atom": "Pt109", "spin": 0.48}, {"atom": "O69", "spin": 0.15, "from_the_added_atom_angstrom": 2.2, "bonds": "Hf at 2.06, Pt at 2.15, Hf at 2.18, Hf at 2.43 Å"}], "other_minima": [{"uncorrected_energy_over_this_in_hse06_ev": 0.16, "unpaired_electrons": 1}], "unpaired_electrons_tried_in_either_method": [1], "starts": {"HSE06": 2, "r²SCAN": 24}, "largest_force_ev_per_angstrom": 0.029, "relaxed_positions_of_atoms_that_moved_over_0.15_angstrom": {"Hf4": [10.86, 1.76, 2.37], "Hf5": [6.86, 6.01, 2.2], "Hf6": [5.89, 1.29, 8.45], "Hf7": [8.74, 12.02, 10.65], "Hf9": [9.51, 3.91, 4.31], "Hf11": [6.09, 4.34, 7.29], "Hf12": [6.27, 4.36, 10.54], "Hf14": [10.07, 9.21, 5.12], "Hf18": [6.54, 9.69, 0.38], "Hf19": [2.97, 4.25, 1.78], "Hf21": [9.8, 4.21, 0.19], "Hf23": [10.16, 6.77, 2.97], "Hf25": [6.47, 1.82, 2.11], "Hf26": [0.13, 10.09, 8.32], "Hf30": [1.86, 1.24, 0.09], "Hf32": [9.6, 2.68, 7.4], "Hf34": [1.22, 6.77, 10.64], "Hf36": [7.6, 0.88, 5.59], "O37": [5.76, 6.27, 6.45], "O38": [1.04, 9.49, 6.43], "O39": [8.23, 10.26, 4.42], "O40": [10.83, 8.13, 1.11], "O42": [4.23, 3.96, 0.3], "O43": [8.08, 4.8, 6.51], "O45": [1.95, 2.44, 1.77], "O48": [5.72, 6.11, 0.36], "O49": [3.23, 4.07, 3.9], "O50": [10.56, 2.21, 0.22], "O51": [2.72, 2.48, 9.45], "O52": [9.63, 3.37, 2.35], "O55": [4.36, 5.31, 8.17], "O56": [8.41, 7.41, 2.04], "O59": [6.44, 10.84, 6.96], "O60": [7.39, 10.75, 9.33], "O61": [0.3, 5.05, 4.15], "O62": [6.85, 8.6, 5.83], "O63": [0.59, 2.39, 4.32], "O64": [9.05, 2.25, 5.42], "O65": [1.45, 4.66, 10.73], "O67": [6.05, 8.11, 1.91], "O68": [7.54, 2.21, 7.39], "O69": [8.53, 9.88, 0.83], "O70": [3.49, 8.69, 2.67], "O71": [2.35, 3.59, 7.34], "O73": [8.11, 2.91, -0.16], "O74": [10.56, 4.26, 6.29], "O77": [6.72, 5.53, 8.87], "O78": [4.66, 5.8, 2.68], "O79": [8.86, 7.76, 4.45], "O82": [0.86, 10.76, 1.42], "O84": [2.15, 0.0, 3.38], "O85": [8.29, 5.38, 3.74], "O88": [6.48, 3.81, 1.91], "O89": [6.28, 6.94, 4.06], "O92": [10.52, 5.74, 1.3], "O93": [6.38, 1.06, 0.11], "O94": [0.66, 1.3, 6.99], "O95": [8.11, 5.38, 0.53], "O96": [6.19, 10.5, 2.29], "O100": [9.2, 10.26, 6.79], "O103": [9.51, 9.19, 9.2], "O104": [5.67, 3.2, 9.0], "O105": [7.21, 8.23, 10.0], "O107": [1.75, 11.04, 9.29], "Pt109": [8.63, 0.36, 2.32]}}]}